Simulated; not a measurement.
{"title": "A matched pair for the selective deposition of B-doped Si or SiGe: BCl₃, with no inhibitor, on bare Si and on SiO₂", "precursor": "BCl₃ [boron trichloride]", "series": ["Selective deposition: BCl₃ [boron trichloride], with no inhibitor, on two surfaces. The first is each member in turn, and the second is amorphous SiO₂ with 4.1 OH per nm²", "Selective deposition: each precursor, with no inhibitor, on two surfaces. The first is bare Si(100), with buckled dimers (p(2×2)), and the second is amorphous SiO₂ with 4.1 OH per nm²", "Selective deposition: BCl₃ [boron trichloride], with no inhibitor, on two surfaces. The first is bare Si(100), with buckled dimers (p(2×2)), and the second is each member in turn"], "method": "Plane-wave PAW DFT, on periodic slabs. Learned potentials quenched any glass and proposed the poses and paths, and r²SCAN+rVV10 refined the lowest, so it gives the structures, bond lengths and charges. The other functionals' energies are single points on those structures, with hybrids only where the slab has a gap. A lower pose or path may exist, and only a few sorts of first reaction were searched.", "known_errors": "Such calculations failed our test of whether they predict a measured selectivity. A kinetic rule, which we fixed beforehand, turned their energies into a call of growth on one surface, on the other, or with no selectivity. It was right for 22 of 50 published cases (44%), where always saying “no selectivity” is right for 25. Of the 25 selective cases it got 6 and had 3 backwards, and it called 9 of the other 25 selective. Where all the functionals agreed it was right for 19 of 38. On 24 further cases it got 11, as does that same guess. This tests the slabs, the energies and that rule together, and says nothing of any one energy's accuracy. The simpler comparisons of rates that are given here weren't tested themselves, and neither they nor the methods' agreement should be read as a forecast of whether or where a film grows. Each surface is one small, ideal patch, which is taken to stay as it is. A rate is that of the most reactive site that was found, however scarce, so a face with few such sites can seem as reactive as one with many. Steps, grain boundaries, dirt, later reactions, the precursor's decomposition in the gas and the growth of nuclei are left out, so a ratio of first steps' rates isn't a film's selectivity. This method's transition states missed our check against measurements: r²SCAN+rVV10 put 18 of 19, mostly of small molecules on silicon and metals, lower against the gas than experiments do, and was off by 0.38 eV on average (76% of their mean size, or 3.7 decades in a rate at 250 °C), and rev-vdW-DF2 by 0.30 eV (59%). A second check judged r²SCAN+rVV10's mean errors by pass marks that we fixed beforehand. Its measurements are mostly of small molecules, and its desorptions mostly of weakly bound ones, near 200 K. The 55 free-energy barriers to desorption from metals were 22% off, mostly too high, which passes, but is no better than guessing one value for all (rev-vdW-DF2 was 30% off, mostly too low, and misses). Without Au and Ag r²SCAN+rVV10's error is 32%, which would miss. The 31 on bare oxides and graphite were 18% off, which passes (rev-vdW-DF2 was 29% off, and misses). The 20 prefactors of desorption were 1.5 decades off, mostly too high, which only just passes, but is no better than guessing one value for all. The 16 free-energy barriers to a first reaction on metals were 26% off, mostly too low, which misses (rev-vdW-DF2 was 26% off, mostly too low, and misses). The 14 free-energy barriers to a layer's decomposition on metals were 51% off, mostly too high, which misses, and is no better than guessing one value for all (rev-vdW-DF2 was 50% off, and misses). The worst was four times too high, in a perfect layer that left its fragments no free site, and 3 more layers gave no value. The 10 chances that a precursor reacts at a collision were 4.2 decades off, too high in 8, which misses, and is no better than guessing one value for all (rev-vdW-DF2 was 4.0 decades off, too high in 8, and misses). About half of those references are our estimates from the dose that saturates a face, whereas the calculation is for its best site. The 12 chances that H₂ or CH₄ reacts at a collision with a metal were 1.6 decades off, too high in 12, which passes (rev-vdW-DF2 was 1.0 decades off, too high in 10, and passes). The 43 full layers' densities were 27% off, which misses. On metals the outcome was right for 42 of 43 molecules that react on heating, and 18 of 27 that leave whole, which misses. Another 5 of its slowest cases hadn't ended. No rate was checked for a precursor of Mo, Ru or Hf, on a native oxide, or for any precursor on a layer. The SiO₂ slab isn't in its lowest form. The values here count from the slab as it was prepared, unless they say otherwise.", "definitions": "Energies are electronic ones, in eV, with no zero-point term. A binding energy, a top and a reaction energy count from the surface and the molecule apart, and are negative where they lie lower. A reaction's top is its highest saddle, or what stands in for one, and its products may lie higher still. Its barrier is that top above the whole molecule's bound state, as it's given. No barrier was searched between that state and the gas or a path's start, so the desorption barrier is taken as the binding's size. A reaction's values are those of the site where its path was followed, and its product may lie lower at another. A table of the fastest reaction's rates takes each method's own fastest at each temperature. A star marks what is bound to the surface, and ·H a molecule or ligand that has taken up a hydrogen.", "rates": {"about": "Rates are by transition-state theory, from each named method's energies on r²SCAN+rVV10's structures, with a value for each temperature. The spread is the range of the methods' logarithms. rev-vdW-DF2 and optB88-vdW are close kin, so their agreement shows little. Gases are ideal, with their translation, rigid rotation, symmetry number and spin. Calculated vibrations are r²SCAN+rVV10's harmonic ones, of the whole molecule and of the surface's light atoms that it engages. A small imaginary one counts as real, and any under 50 cm⁻¹ is raised to that. Every site is taken to cover 0.2 nm², to match the calculated one, to ignore its neighbours and to trap each molecule that strikes it while it's empty. Desorption follows from that by detailed balance. “At once” marks a constant over kT/h, about 10¹³ s⁻¹, where this theory fails and no spread is given. A reaction's rate is how fast an unreacted site is converted for good, if that were its only reaction. A product can fall back until its by-product leaves, or until a further step uses it up, which is assumed to take a second. Only the time that a site spends unreacted is counted, so a rate can exceed that step's. A reaction with no barrier, whose product lies below the bound molecule, is taken straight from the gas, with no wait as that molecule, so its rate is an upper limit. The rate includes the wait for a molecule, so it can't exceed the collisions, and methods that all reach that limit may still differ on the barrier. Tunnelling, other conformers and a weakly bound molecule's free gliding are left out, so the spread isn't the whole error. These are single steps on an ideal face, and not rates of growth.", "celsius": [400, 500, 600], "pressures_Pa": {"precursor": 10}}, "surfaces": {"bare Si": {"is": "bare Si(100), with buckled dimers (p(2×2))", "note": "The p(2×2) buckling stands in for the real face's closely related c(4×2).", "slab's_band_edges_from_the_vacuum_eV": {"r²SCAN+rVV10": {"highest_filled": -5.35, "lowest_empty": -4.9}, "HSE06-D3(BJ)": {"highest_filled": -5.51, "lowest_empty": -4.7}}}, "SiO₂": {"is": "amorphous SiO₂ with 4.1 OH per nm²", "note": "This is one patch of 1.5 nm² of one glass, whose sites differ from each other and from other patches'. It has strained small rings, and hollows about 5 Å deep.", "slab's_band_edges_from_the_vacuum_eV": {"r²SCAN+rVV10": {"highest_filled": -8.15, "lowest_empty": -1.93}, "HSE06-D3(BJ)": {"highest_filled": -9.09, "lowest_empty": -1.75}}}}, "precursor_on_the_clean_surfaces": {"bare Si": {"cell": "1.18 nm², 72 atoms before the gas, 2×2 k-points and 510 eV", "whole_molecule": {"held_by": "1 bond between its B and the face's Si", "shortest_distances_Å": {"its B to the face's Si": 2.09}, "its_most_stretched_bond": "B–Cl, by 8%", "binding_energy_eV": {"r²SCAN+rVV10": -1.0, "rev-vdW-DF2": -0.99, "optB88-vdW": -1.11, "HSE06-D3(BJ)": -1.16, "spread": "0.17 eV (17%)"}, "vibrations": "calculated", "desorption": {"log10_prefactor_per_second_at_500_C": 15.9, "log10_rate_constant_per_second": {"r²SCAN+rVV10": [9.6, 10.4, 11.0], "rev-vdW-DF2": [9.6, 10.4, 11.1], "optB88-vdW": [8.8, 9.7, 10.4], "HSE06-D3(BJ)": [8.4, 9.3, 10.1], "spread": [1.2, 1.1, 1.0]}}}, "fastest_reaction_by_r²SCAN+rVV10_at_500_C": {"equation": "BCl₃ → BCl₂* + Cl*", "doubts": ["Some of these results are doubtful; see the notes after them."], "sort": "scission of its B–Cl bond", "reaction_energy_eV": {"r²SCAN+rVV10": -2.37, "rev-vdW-DF2": -2.16, "optB88-vdW": -2.31, "HSE06-D3(BJ)": -2.45, "spread": "0.29 eV (12%)"}, "vibrations": "calculated", "notes_on_the_results": {"doubts": ["No barrier was found on the path to its product. By r²SCAN+rVV10 at 500 °C its product mostly falls back, so its rate rests on the assumed further step, and would be higher if that is quicker."]}}, "log10_rate_of_the_fastest_reaction_per_site_per_second": {"r²SCAN+rVV10": [4.2, 2.9, 1.2], "rev-vdW-DF2": [3.4, 1.5, 0.0], "optB88-vdW": [4.1, 2.5, 0.9], "HSE06-D3(BJ)": [4.3, 3.3, 1.7], "spread": [0.9, 1.8, 1.7]}}, "SiO₂": {"cell": "1.45 nm², 101 atoms before the gas, 1×1 k-points and 540 eV", "whole_molecule": {"held_by": "1 bond between its B and the face's O and 3 hydrogen bonds between its Cl and the face's H", "shortest_distances_Å": {"its B to the face's O": 1.53, "its Cl to the face's H": 2.31}, "its_most_stretched_bond": "B–Cl, by 9%", "bader_charge_of_the_bound_molecule_e": 0.01, "binding_energy_eV": {"r²SCAN+rVV10": -0.84, "rev-vdW-DF2": -0.71, "optB88-vdW": -0.78, "HSE06-D3(BJ)": -0.87, "ωB97M-V": -0.8, "spread": "0.16 eV (19%)"}, "vibrations": "calculated", "desorption": {"log10_prefactor_per_second_at_500_C": 16.9, "log10_rate_constant_per_second": {"r²SCAN+rVV10": [11.4, 12.1, 12.7], "rev-vdW-DF2": [12.3, 12.9, "at once"], "optB88-vdW": [11.9, 12.5, 13.0], "HSE06-D3(BJ)": [11.2, 11.9, 12.5], "ωB97M-V": [11.7, 12.4, 12.9], "spread": [1.1, 1.0, null]}}}, "fastest_reaction_by_r²SCAN+rVV10_at_500_C": {"equation": "O–H* + BCl₃ → O–BCl₂* + HCl", "sort": "exchange of its Cl with the face's O–H", "lengths_at_its_top_Å": {"O–H, parting": 1.05, "H–Cl, forming": 1.82, "B–O, forming": 1.42}, "barrier_eV": {"r²SCAN+rVV10": 0.3, "rev-vdW-DF2": 0.3, "optB88-vdW": 0.29, "HSE06-D3(BJ)": 0.38, "ωB97M-V": 0.37, "spread": "0.09 eV (30%)"}, "top_eV": {"r²SCAN+rVV10": -0.54, "rev-vdW-DF2": -0.41, "optB88-vdW": -0.49, "HSE06-D3(BJ)": -0.49, "ωB97M-V": -0.43, "spread": "0.13 eV (24%)"}, "reaction_energy_with_the_by_product_in_the_gas_eV": {"r²SCAN+rVV10": -0.47, "rev-vdW-DF2": -0.42, "optB88-vdW": -0.5, "HSE06-D3(BJ)": -0.47, "ωB97M-V": -0.54, "spread": "0.12 eV (26%)"}, "the_same_with_the_product_settled_to_a_lower_form_which_the_rates_do_not_use_eV": {"r²SCAN+rVV10": -0.63, "rev-vdW-DF2": -0.52, "optB88-vdW": -0.6, "HSE06-D3(BJ)": -0.65, "ωB97M-V": -0.71, "spread": "0.19 eV (30%)"}, "desorption_barrier_of_the_by_product_eV": {"r²SCAN+rVV10": 0.4, "rev-vdW-DF2": 0.33, "optB88-vdW": 0.38, "HSE06-D3(BJ)": 0.36, "ωB97M-V": 0.32, "spread": "0.08 eV (20%)"}, "vibrations": "calculated", "log10_prefactor_per_second_at_500_C": 13.0}, "log10_rate_of_the_fastest_reaction_per_site_per_second": {"r²SCAN+rVV10": [3.8, 3.4, 3.0], "rev-vdW-DF2": [2.9, 2.6, 2.3], "optB88-vdW": [3.5, 3.1, 2.8], "HSE06-D3(BJ)": [3.5, 3.1, 2.8], "ωB97M-V": [3.1, 2.7, 2.4], "spread": [0.9, 0.8, 0.7]}}}, "comparison": {"about": "These are calculated steps on ideal slabs, and no forecast of whether or where a film grows, even where the methods agree. A rule that we built on such steps called 22 of 50 published cases of selective deposition rightly (44%), where always saying “no selectivity” gets 25. What follows comes from the same states as the rates above. The precursor's uptake is how often an empty site gains it for at least a second. Where the bound molecule stays that long, every collision is assumed to count, less any that a calculated saddle before that state turns back. Otherwise it's the collisions times the chance of its likeliest reaction that leaves its central atom there. It has a range where a product can fall back or carry that atom off, or where the whole molecule, if it ignored its neighbours, would fill most sites but leaves within a second, as the further step that uses that state up takes a second or no time. Where r²SCAN+rVV10 has a by-product leave within that second, its calculated exit is the further step, and gives no range.", "log10_of_the_precursor's_uptake_on_bare Si_over_that_on_SiO₂": {"r²SCAN+rVV10": [0.4, "-0.5 to 0.9", "-1.8 to 1.2"], "rev-vdW-DF2": [0.5, "-1.0 to 1.7", "-2.3 to 1.9"], "optB88-vdW": [0.6, "-0.6 to 1.2", "-1.9 to 1.5"], "HSE06-D3(BJ)": [0.8, 0.2, "-1.1 to 1.4"], "spread": [0.4, 1.5, 1.2]}, "at_500_C": "By r²SCAN+rVV10, on bare Si the precursor is taken up by reacting (BCl₃ → BCl₂* + Cl*), at about 10^3 s⁻¹, or at about 10^4 s⁻¹ if that product, which can fall back, is used up at once. On bare Si DFT didn't search for a barrier on the way to that path's start, so the rate may be too high. On SiO₂ the precursor is taken up by reacting (O–H* + BCl₃ → O–BCl₂* + HCl), at about 10^3 s⁻¹. Its calculated uptake is within tenfold on the two by r²SCAN+rVV10 and HSE06-D3(BJ), but left undecided between the two by rev-vdW-DF2 and optB88-vdW. It's over 1 s⁻¹ on both by all 4 methods."}}